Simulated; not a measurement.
{"material": "amorphous SiO₂/largely crystalline HfO₂ with an oxide layer of 75% Lu and 25% Pm", "family": "dipole layers between amorphous silica and largely crystalline hafnia", "design": {"dopant": "Pm", "codopant": "Lu", "share": 75}, "added_cations_1e14_per_cm2": {"Lu": 5.44, "Pm": 1.81}, "method": "Learned potentials made this structure. NEP89 quenched the two films, and PET-MAD relaxed them, and then, with every mass set to 25 u, melted the middle of the stack at 5000 K, held it at 3200 K for 4.5 ps, cooled it to 1400 K in 9 ps and then to 100 K, and relaxed it. r²SCAN in our DFT code at 500 eV (PAW, Γ point, dipole correction) then relaxed it for up to 12 steps, towards 0.12 eV/Å. Atoms tagged 0 stayed where the potentials put them, and those tagged 2 moved as one body. The undoped stacks' and crystalline oxides' values were calculated beforehand in our DFT code, with the same PAW files. A threshold shift is the vacuum step of a blank, which is the same stack with a layer of HfO₂, less this stack's. The learned potential is poor for open 4f shells, so it melted La in place of Pm, and only the DFT relaxation tells the two apart. There Pm is trivalent, with its 4f electrons held in the core, so their levels are left out of the gap.", "check_against_measurements": "This method missed its check: for six elements, differences between mean shifts were 0.32 V off, where 0.25 was allowed and predicting no change gives 0.44. That supports a large change's direction, and not its size. The other quantities are unchecked. No measured shift was compared for Lu. No measured shift was compared for Pm.", "limits": "There is no silicon channel, gate metal or fixed charge, and the layer was put at the interface by hand. The potentials have no explicit long-range electrostatics. PET-MAD's energies favour large dipoles more than r²SCAN's do, so it probably exaggerates differences between layers. The slab's free faces can set its gap. The melt's height is fixed by an assumed volume for each oxide, which the added thickness mostly repeats.", "note": "This is one small glass. Its step scatters from glass to glass by 0.6 to 1.2 V, depending on the layer, so only the mean of many is a prediction. A state's shares are as our DFT code divides it among the atoms, and another division would give other shares.", "caution": "Some of these results are doubtful; see the notes after them.", "zero_of_the_shifts": "The blank only adds HfO₂ to HfO₂, which should shift nothing, yet its vacuum step lies 0.26 ± 0.05 V from that of the stack with no layer, for an unknown cause. So the zero of these shifts is unsure by about that much, and those from the blank were mostly more negative than the measured ones.", "threshold_shift_of_all_cells_V": {"mean": -0.288, "standard_error": 0.068, "cells": 128, "mean_from_the_stack_with_no_layer": -0.024}, "r2SCAN": {"vacuum_step_hafnia_less_silica_eV": -1.125, "slab_gap_eV": 4.213, "highest_filled_state_shares": {"Si": 0.01, "O": 0.9, "Hf": 0.02, "Pm": 0.0, "Lu": 0.06}, "lowest_empty_state_shares": {"Si": 0.0, "O": 0.41, "Hf": 0.58, "Pm": 0.0, "Lu": 0.0}, "threshold_shift_V": -0.727, "largest_force_left_eV_per_angstrom": 0.119, "dopants": {"Lu": {"effective_coordination_number": 4.88, "oxygen_bond_angstrom": 2.183, "share_of_its_oxygens_on_Si": 0.54, "share_of_its_oxygens_on_Hf": 0.54}, "Pm": {"effective_coordination_number": 7.02, "oxygen_bond_angstrom": 2.453, "share_of_its_oxygens_on_Si": 0.5, "share_of_its_oxygens_on_Hf": 0.56}}, "Si_O_Si_bridges": 39, "oxygens_on_one_Si": 18, "O_O_bonds": 0}, "structure_from_the_learned_potentials": {"cell_angstrom": [10.5, 10.5, 29.0], "elements": "Si Si Si O O O O O Si O O O O O O O O O Si O Si O O O Si O O O O O Si O Si O O Si Si O Si Si Si O O O Si O O O Si O O Si O Si Si O O O O O O O O Si O O O Si Si O Si Si Hf O O Hf Hf O Hf O O O O O O Hf O Hf O Hf Hf O O Hf Hf O O O O Hf O O Hf O O O O Hf Hf Hf O Hf O O O O O Hf O O O O O Hf O Hf Hf O Hf O O O Hf O Hf O O O O O Hf O O O Pm Lu O O Lu O O Lu O Lu O O Lu Lu O Pm O O O O", "tags": "10100011001001011011010010101011010110001111011001101101000110010101100012212221222112122222121212221112112111221111212111212122111122222121112111111111111111111111", "positions_angstrom": [[5.525, 7.382, 11.496], [5.356, 6.507, 5.835], [5.191, 2.643, 8.859], [4.18, 5.397, 5.674], [1.628, 4.806, 5.602], [1.114, 8.47, 7.769], [6.818, 7.952, 12.415], [9.412, 4.987, 16.902], [8.049, 5.33, 6.046], [6.78, 2.412, 8.499], [6.092, 1.058, 20.096], [6.089, 2.103, 5.982], [2.906, 4.525, 7.898], [1.506, 9.643, 12.789], [0.042, 10.028, 5.97], [0.314, 3.95, 14.539], [5.84, 5.751, 11.654], [6.75, 5.894, 5.241], [3.653, 5.369, 9.016], [5.508, 0.063, 14.69], [1.043, 8.726, 6.176], [5.477, 7.786, 9.859], [2.514, 9.02, 5.617], [9.442, 9.755, 8.303], [0.619, 2.034, 9.368], [4.476, 9.098, 7.521], [3.752, 0.45, 11.828], [7.927, 3.803, 6.555], [9.778, 8.456, 12.734], [8.487, 1.21, 6.752], [9.985, 2.542, 14.75], [1.951, 1.38, 10.016], [0.017, 8.71, 8.926], [0.756, 3.676, 9.755], [3.513, 2.834, 5.961], [1.014, 0.067, 14.079], [9.752, 8.362, 14.372], [0.571, 7.324, 5.516], [4.574, 1.642, 6.334], [4.758, 7.742, 8.355], [3.185, 1.69, 11.062], [8.14, 8.57, 14.723], [4.562, 2.37, 10.342], [2.805, 2.949, 12.014], [0.358, 5.767, 5.955], [9.57, 2.078, 10.025], [0.568, 9.182, 10.378], [5.62, 6.753, 7.417], [9.351, 6.058, 8.481], [3.277, 5.204, 10.554], [8.867, 4.806, 9.401], [4.083, 9.208, 5.94], [5.049, 4.314, 8.848], [3.486, 3.364, 16.931], [9.804, 0.37, 7.174], [9.689, 7.363, 9.322], [4.896, 7.964, 5.215], [0.142, 5.61, 7.576], [4.504, 1.344, 7.939], [10.471, 9.697, 14.975], [4.309, 2.752, 15.703], [0.369, 1.413, 7.878], [4.37, 0.25, 5.516], [9.665, 3.712, 10.277], [9.456, 5.36, 5.22], [1.288, 7.048, 11.872], [3.315, 7.041, 8.521], [0.675, 8.511, 11.874], [7.132, 7.502, 13.943], [8.207, 6.273, 7.367], [3.06, 4.377, 6.274], [7.349, 2.369, 6.963], [4.547, 4.206, 11.963], [9.891, 5.142, 23.728], [6.394, 7.949, 23.784], [7.694, 5.664, 16.488], [1.145, 9.1, 23.353], [9.893, 10.392, 23.73], [8.142, 3.849, 23.357], [8.187, 9.892, 18.139], [1.143, 7.63, 21.962], [1.141, 5.106, 21.77], [2.892, 5.142, 23.724], [0.299, 1.476, 13.76], [9.832, 8.648, 19.797], [2.893, 1.266, 22.254], [3.638, 5.085, 13.471], [8.145, 9.099, 23.357], [6.39, 2.699, 23.785], [6.392, 1.263, 22.259], [1.142, 3.85, 23.352], [8.14, 2.378, 21.971], [5.867, 7.331, 14.977], [2.894, 6.516, 22.254], [1.101, 5.424, 19.656], [4.651, 10.355, 21.772], [6.345, 3.705, 20.171], [2.894, 7.952, 23.78], [4.648, 5.106, 21.772], [4.643, 3.85, 23.354], [2.773, 1.056, 20.139], [2.48, 3.944, 19.676], [8.308, 4.422, 19.7], [8.144, 7.629, 21.968], [7.111, 1.468, 16.862], [8.428, 2.717, 14.264], [8.142, 5.103, 21.774], [3.17, 7.426, 18.151], [9.164, 1.08, 17.885], [4.596, 10.229, 19.7], [4.646, 7.63, 21.966], [9.891, 1.264, 22.257], [6.424, 4.467, 15.394], [4.72, 6.256, 17.799], [3.624, 8.717, 16.696], [5.904, 8.873, 19.158], [8.142, 10.354, 21.774], [7.888, 8.177, 19.328], [6.392, 5.14, 23.731], [7.714, 7.382, 17.546], [4.593, 3.565, 18.157], [2.296, 2.364, 17.432], [1.141, 10.355, 21.77], [0.839, 9.804, 19.796], [9.896, 7.952, 23.78], [5.066, 5.164, 19.547], [4.647, 9.1, 23.355], [1.141, 2.379, 21.963], [1.436, 2.348, 19.302], [0.816, 0.258, 17.994], [3.066, 6.418, 20.062], [9.663, 6.074, 20.095], [6.394, 6.514, 22.258], [4.644, 2.38, 21.965], [9.892, 6.515, 22.256], [6.393, 10.39, 23.733], [2.894, 10.392, 23.723], [8.244, 2.484, 18.952], [2.891, 2.702, 23.778], [9.956, 1.947, 16.262], [6.213, 2.294, 18.549], [4.668, 0.662, 17.91], [9.893, 2.702, 23.782], [6.588, 6.442, 20.128], [1.372, 4.897, 12.388], [4.617, 5.514, 15.301], [7.045, 4.732, 18.126], [10.429, 3.776, 19.298], [6.199, 2.129, 14.924], [5.977, 3.189, 12.907], [1.392, 6.523, 17.94], [3.961, 9.73, 13.411], [10.267, 1.105, 20.018], [7.758, 4.332, 13.076], [4.28, 7.976, 12.292], [2.436, 0.209, 14.831], [0.694, 5.468, 16.052], [2.742, 0.198, 16.914], [2.843, 4.778, 16.412], [6.238, 9.426, 16.6], [9.501, 4.16, 11.805], [2.776, 9.111, 19.274], [7.997, 6.132, 14.118], [0.03, 7.088, 14.948]]}, "structure_after_r2SCAN": {"cell_angstrom": [10.5, 10.5, 29.0], "elements": "Si Si Si O O O O O Si O O O O O O O O O Si O Si O O O Si O O O O O Si O Si O O Si Si O Si Si Si O O O Si O O O Si O O Si O Si Si O O O O O O O O Si O O O Si Si O Si Si Hf O O Hf Hf O Hf O O O O O O Hf O Hf O Hf Hf O O Hf Hf O O O O Hf O O Hf O O O O Hf Hf Hf O Hf O O O O O Hf O O O O O Hf O Hf Hf O Hf O O O Hf O Hf O O O O O Hf O O O Pm Lu O O Lu O O Lu O Lu O O Lu Lu O Pm O O O O", "tags": "10100011001001011011010010101011010110001111011001101101000110010101100012212221222112122222121212221112112111221111212111212122111122222121112111111111111111111111", "positions_angstrom": [[5.573, 7.426, 11.446], [5.356, 6.507, 5.835], [5.196, 2.65, 8.834], [4.18, 5.397, 5.674], [1.628, 4.806, 5.602], [1.114, 8.47, 7.769], [6.89, 8.132, 12.191], [9.436, 5.117, 16.549], [8.049, 5.33, 6.046], [6.78, 2.412, 8.499], [6.143, 1.224, 19.635], [6.089, 2.103, 5.982], [2.906, 4.525, 7.898], [1.582, 9.692, 12.671], [0.042, 10.028, 5.97], [0.409, 4.1, 14.179], [5.92, 5.804, 11.639], [6.75, 5.894, 5.241], [3.677, 5.384, 8.972], [5.614, 0.163, 14.404], [1.043, 8.726, 6.176], [5.481, 7.806, 9.828], [2.514, 9.02, 5.617], [9.442, 9.755, 8.303], [0.634, 2.022, 9.369], [4.476, 9.098, 7.521], [3.825, 0.382, 11.71], [7.927, 3.803, 6.555], [9.817, 8.624, 12.612], [8.487, 1.21, 6.752], [10.019, 2.724, 14.376], [1.963, 1.357, 9.99], [0.017, 8.71, 8.926], [0.785, 3.675, 9.733], [3.513, 2.834, 5.961], [1.061, 0.282, 13.812], [9.819, 8.622, 14.248], [0.571, 7.324, 5.516], [4.574, 1.642, 6.334], [4.758, 7.742, 8.355], [3.218, 1.646, 11.022], [8.202, 8.895, 14.529], [4.548, 2.382, 10.288], [2.844, 2.909, 11.967], [0.358, 5.767, 5.955], [9.591, 2.086, 10.032], [0.641, 9.197, 10.318], [5.62, 6.753, 7.417], [9.351, 6.058, 8.481], [3.277, 5.215, 10.496], [8.864, 4.767, 9.335], [4.083, 9.208, 5.94], [5.071, 4.33, 8.826], [3.566, 3.488, 16.489], [9.804, 0.37, 7.174], [9.688, 7.359, 9.329], [4.896, 7.964, 5.215], [0.142, 5.61, 7.576], [4.504, 1.344, 7.939], [10.554, 9.967, 14.799], [4.436, 2.812, 15.34], [0.369, 1.413, 7.878], [4.37, 0.25, 5.516], [9.685, 3.721, 10.244], [9.456, 5.36, 5.22], [1.288, 7.058, 11.853], [3.315, 7.041, 8.521], [0.74, 8.539, 11.81], [7.257, 7.789, 13.73], [8.207, 6.273, 7.367], [3.06, 4.377, 6.274], [7.349, 2.369, 6.963], [4.547, 4.208, 11.849], [9.936, 5.299, 23.253], [6.439, 8.106, 23.308], [7.745, 5.848, 16.092], [1.189, 9.257, 22.877], [9.938, 10.549, 23.254], [8.186, 4.006, 22.882], [8.272, 10.018, 17.747], [1.188, 7.787, 21.487], [1.186, 5.263, 21.295], [2.936, 5.299, 23.249], [0.275, 1.622, 13.367], [9.929, 8.807, 19.392], [2.938, 1.423, 21.779], [3.582, 5.128, 13.266], [8.189, 9.256, 22.882], [6.434, 2.856, 23.309], [6.436, 1.42, 21.784], [1.187, 4.007, 22.877], [8.185, 2.536, 21.495], [6.002, 7.632, 14.762], [2.938, 6.673, 21.779], [1.143, 5.575, 19.21], [4.696, 10.512, 21.296], [6.395, 3.865, 19.727], [2.938, 8.109, 23.304], [4.693, 5.263, 21.297], [4.688, 4.007, 22.879], [2.823, 1.199, 19.67], [2.534, 4.114, 19.239], [8.347, 4.59, 19.214], [8.188, 7.786, 21.493], [7.229, 1.559, 16.457], [8.459, 2.946, 13.97], [8.187, 5.26, 21.299], [3.197, 7.571, 17.658], [9.221, 1.234, 17.465], [4.679, 10.369, 19.245], [4.69, 7.787, 21.491], [9.935, 1.421, 21.782], [6.418, 4.767, 14.884], [4.762, 6.417, 17.322], [3.557, 8.752, 16.062], [5.977, 9.019, 18.709], [8.187, 10.511, 21.299], [7.991, 8.3, 18.932], [6.437, 5.297, 23.256], [7.797, 7.528, 17.156], [4.633, 3.699, 17.748], [2.385, 2.488, 17.014], [1.186, 10.512, 21.295], [0.917, 9.972, 19.332], [9.94, 8.108, 23.305], [5.112, 5.304, 19.077], [4.691, 9.257, 22.88], [1.185, 2.536, 21.488], [1.489, 2.52, 18.85], [0.843, 0.425, 17.557], [3.1, 6.616, 19.592], [9.69, 6.256, 19.618], [6.439, 6.67, 21.783], [4.688, 2.538, 21.49], [9.937, 6.672, 21.781], [6.438, 10.547, 23.258], [2.939, 10.55, 23.248], [8.298, 2.654, 18.515], [2.935, 2.859, 23.303], [10.047, 2.156, 15.892], [6.278, 2.457, 18.09], [4.781, 0.743, 17.442], [9.938, 2.858, 23.306], [6.649, 6.589, 19.658], [1.434, 4.866, 12.128], [4.632, 5.881, 14.952], [7.024, 4.838, 17.657], [10.488, 3.942, 18.853], [6.287, 2.197, 14.526], [6.081, 3.211, 12.574], [1.426, 6.678, 17.511], [3.994, 9.723, 13.388], [10.318, 1.265, 19.568], [7.684, 4.612, 12.839], [4.328, 7.918, 12.308], [2.48, 0.541, 14.523], [0.732, 5.611, 15.705], [2.799, 0.302, 16.569], [2.906, 4.9, 16.01], [6.402, 9.624, 16.307], [9.574, 4.29, 11.726], [2.852, 9.317, 18.676], [8.139, 6.431, 13.889], [0.058, 7.362, 14.869]]}, "notes_on_the_results": {"known_limit": "Where our DFT code holds a lanthanide's 4f shell in the core, it uses pslibrary's PAW files with an added f projector. That projector was set by agreement with VASP, so a repeat in VASP isn't wholly independent. "}, "run_times": ["melt and quench of 2 cells with the learned potential PET-MAD, 64 runs (164 atoms): 2,552 to 5,030 s each on 4 vCPUs (AMD EPYC, Intel Xeon).", "r²SCAN relaxation in our DFT code, 128 runs (164 atoms): 147 to 1,136 s each on 16 vCPUs (AMD EPYC, Intel Xeon).", "HSE06 single point in our DFT code, 4 runs (164 atoms): 464 to 1,301 s each on 16 vCPUs (AMD EPYC, Intel Xeon)."]}